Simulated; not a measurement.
{"formula": "IrCu5Zn6", "space_group": "Cmmm", "property": "relaxed structure and formation energy", "method": {"name": "r²SCAN", "program": "dft", "known_error": "On alloys and other crystals with few anions or none in our tests, it missed measured formation enthalpies by 0.05 eV per atom and volumes by 1.5% on average. Its competing phases and elements may have used any of our builds. Put on one zero, their energies agreed within 0.13 meV per atom in nine of ten, but about one magnetic run in fifty ended in another state."}, "notes": ["The values with spin–orbit coupling rest on a further run, with no atom moved. All the others leave it out.", "The hull is built from a list of measured and predicted phases of these elements, in the same method. Most of those were relaxed by a learned potential and then loosely by DFT, which in a few left the potential's cell as it was.", "In our tests the cohesive energies of 22 transition metals missed by 0.4 eV per atom on average, and a compound carries its elements' errors in proportion.", "The states at the Fermi level are averaged over about 0.1 eV.", "A label such as Cu1 counts that element's sites, in the structure's order.", "The formation energy is relative to fcc Ir, fcc Cu and hcp Zn.", "Our list of phases has no other structure of this formula, so none was compared."], "values": {"formation_energy_eV_per_atom": -0.13, "energy_above_hull_meV_per_atom": 33, "cohesive_energy_eV_per_atom": 3.08, "band_gap_eV": 0.0, "states_at_fermi_level_per_eV_per_atom": 0.32, "unenhanced_sommerfeld_coefficient_mJ_per_K2_per_mol_of_atoms": 0.74, "density_g_per_cm3": 9.83, "volume_Å3_per_atom": 12.7, "magnetic_order": "none", "formation_energy_with_spin_orbit_eV_per_atom": -0.128, "band_gap_with_spin_orbit_eV": 0.0, "states_at_fermi_level_with_spin_orbit_per_eV_per_atom": 0.32, "dimensions_of_bonding": 3, "is_polar": false, "nearest_neighbours_Å": {"Cu–Zn": 2.56, "Ir–Zn": 2.61}, "neighbours": {"Ir": "8 Zn at 2.61 Å and 4 Cu at 2.70 Å [cuboctahedron]", "Cu1": "8 Zn (4 at 2.57 and 4 at 2.58 Å) and 4 Cu at 2.70 Å [cuboctahedron]", "Cu2": "8 Zn (2 at 2.58, 4 at 2.60 and 2 at 2.65 Å), 2 Cu at 2.61 Å and 2 Ir at 2.70 Å [cuboctahedron]", "Cu3": "8 Zn (2 at 2.56, 4 at 2.58 and 2 at 2.61 Å) and 4 Cu (2 at 2.62 and 2 at 2.70 Å) [cuboctahedron]", "Zn1": "6 Cu (2 at 2.57, 2 at 2.61 and 2 at 2.65 Å), 2 Ir at 2.61 Å and 4 Zn at 2.67 Å [cuboctahedron]", "Zn2": "7 Cu (1 at 2.56, 4 at 2.58 and 2 at 2.60 Å), 1 Ir at 2.61 Å and 4 Zn (2 at 2.67 and 2 at 2.68 Å) [cuboctahedron]"}, "shortest_distances_of_other_pairs_Å": {"Ir–Ir": 3.77}, "lowest_mixture_of_other_formulas": [{"formula": "IrCu2Zn4", "space_group": "I4/mmm", "share_of_atoms": 0.583, "formation_energy_eV_per_atom": -0.211, "structure_is_from": "our own calculations"}, {"formula": "Cu3Zn", "space_group": "Pm-3m", "share_of_atoms": 0.246, "formation_energy_eV_per_atom": -0.076, "structure_is_by_analogy": true}, {"formula": "Cu5Zn8", "space_group": "I-43m", "share_of_atoms": 0.171, "formation_energy_eV_per_atom": -0.126, "structure_is_from": "the Materials Project"}], "energy_above_that_mixture_meV_per_atom": 33}, "structure": {"cell": {"a": 3.772, "b": 11.374, "c": 7.104}, "sites": [["Ir", "2a", 0, 0, 0], ["Cu", "2d", 0, 0, 0.5], ["Cu", "4i", 0, 0.3295, 0], ["Cu", "4j", 0, 0.33, 0.5], ["Zn", "4l", 0, 0.5, 0.2542], ["Zn", "8n", 0, 0.1664, 0.2522]], "relaxed_in": "r²SCAN", "before_relaxation": {"source": "a calculated one from the Alexandria database", "space_group": "Cmmm", "cell": {"a": 3.825, "b": 11.547, "c": 7.209}, "sites": [["Ir", "2a", 0, 0, 0], ["Cu", "2d", 0, 0, 0.5], ["Cu", "4i", 0, 0.3305, 0], ["Cu", "4j", 0, 0.33, 0.5], ["Zn", "4l", 0, 0.5, 0.2535], ["Zn", "8n", 0, 0.1663, 0.2512]]}}, "notes_on_the_results": {"notes": ["DFT reaches this structure both by itself and after a learned potential has taken the relaxation's first steps. No distortion of lower symmetry was looked for, except any that an order of spins or orbitals brings, so the crystal may be unstable against one.", "No lower state came from starting with parallel or opposed spins."]}, "run_times": {"relaxation_and_ground_state": ["The learned potential PET-MAD, first guess at the structure, which DFT may not use (12 atoms): 13 s on 4 vCPUs (Intel Xeon).", "r²SCAN single point, 9 runs (12 atoms): from 14 s (72 k-points, spin-polarised) to 31 s (540 k-points) on 4 vCPUs (AMD EPYC), summing to 3.0 min.", "r²SCAN single point, 4 runs (24 atoms, spin-polarised, light settings): from 19 s to 24 s (both of those: 120 k-points) on 16 vCPUs, summing to 84 s.", "r²SCAN relaxation, 2 runs (12 atoms, 240 k-points): 7 s (2 steps) and 23 s (13 steps) on 16 vCPUs (AMD EPYC).", "r²SCAN relaxation (12 atoms, 96 k-points, 5 steps): 14 s on 4 vCPUs (AMD EPYC).", "r²SCAN single point with band energies (12 atoms, 288 k-points, bands at 244 k-points): 19 s on 16 vCPUs (AMD EPYC).", "r²SCAN single point with density of states (12 atoms, 144 k-points, 1,152-point k-mesh for the density of states): 10 s on 16 vCPUs (AMD EPYC).", "r²SCAN+SOC single point with density of states (12 atoms, 144 k-points, 1,152-point k-mesh for the density of states): 38 s on 16 vCPUs (AMD EPYC).", "Together these used 62 vCPU-minutes."]}}